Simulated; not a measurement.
{"material": "rutile TiO₂ with 2 La for Ti and 1 W for Ti in 8 formula units, in the lowest arrangement found, stress-free", "wanted": "its energy against competing phases", "series": ["rutile TiO₂ with 2 La for Ti in 8 formula units, made neutral, in the lowest arrangement found, stress-free: what makes it neutral changes", "rutile TiO₂ with 2 M for Ti and 1 W for Ti in 8 formula units, in the lowest arrangement found, stress-free: M changes", "rutile TiO₂ with 2 La for Ti and 1 M for Ti in 8 formula units, in the lowest arrangement found, stress-free: M changes", "rutile TiO₂ with n times 2 La for Ti and 1 W for Ti, in the lowest arrangement found, stress-free: the share changes"], "method": "Plane-wave PAW DFT in VASP 6.6.1 (a patched build, r10 and r13), at 0 K and without spin, in a neutral periodic cell, Ti₅La₂WO₁₆. It has a cutoff of 600 eV, mostly the GW potentials, a correction for Pulay stress, and 16 k-points, moved a quarter of a step off Γ. The learned potential PET-MAD relaxed all 12 distinct arrangements of the added and missing atoms. It then searched for distortions from 202 shaken starts, and PBEsol relaxed its lowest 3 minima and went on from the lowest. The arrangements had two searches, of which the second and longer favoured symmetric ones, and replaced the first only if PBEsol put it 3 meV per formula unit lower. As the cell repeats, its added La and W atoms form endless rows of sites under 4.7 Å apart. Each functional relaxed the atoms and the lattice itself, and went on downhill wherever a vibration at Γ was unstable, alone or with a strain, whose stiffness was taken from the learned potential. So only distortions with this cell's period were tried. PBEsol had put another form of the rutile cell, with 8.7% less volume, within 22 meV per formula unit of its own, so r²SCAN+rVV10 and the LDA then relaxed it too. Since the functionals then had different forms of the rutile cell, r²SCAN+rVV10, PBEsol and the LDA each relaxed another functional's form too. That gave no minimum of this phase over 0.5 meV per formula unit below the one that each functional already had, which may be such a form itself. Each functional's values are for the lowest minimum of this phase that it reached, to within 0.5 meV per formula unit, and any force constants that it takes from PBEsol are for PBEsol's own relaxation of that form or of its start. Each other phase has its own search and relaxations, in a cell and on a k-mesh of its own. The α-PbO₂-type cell had no test of its vibrations in DFT. Since the functionals then had different forms of the anatase cell, r²SCAN+rVV10, PBEsol and the LDA each relaxed another functional's form too. That gave no minimum of this phase over 0.5 meV per formula unit below the one that each functional already had, which may be such a form itself. HSE06's energies are for the r²SCAN+rVV10 structures, as PBEsol's on a fine k-mesh plus the hybrid's change from it on a coarse one. For the anatase cell it has the lower of two: on the form that r²SCAN+rVV10 kept, and on that functional's relaxation of the one that PBEsol had chosen.", "definitions": "A formula unit is that of the undoped host, TiO₂, with its share of any added or missing atoms. Energies have no zero-point or thermal part, and no surfaces. A cell's framework is the bonds of the cations on Ti's sites, up to 1.3 times each one's mean length. The cell counts as its phase while it keeps most of the ideal framework's bonds, gains few others, and keeps roughly its shape, so it may be tilted, distorted, or rebuilt around a dopant. Coordinations are Hoppe's effective ones.", "known_errors": ["Against measurements, where the first method is judged by marks that were set beforehand.", "The enthalpy from undoped rutile to anatase, brookite and α-PbO₂-type TiO₂, in r²SCAN+rVV10, PBEsol, the LDA and HSE06: 3 changes are off by 169%, 287%, 240% and 305% of their mean size (mark 50%); the sign is right in 0, 0, 0 and 0 of 3 (mark 100%). That misses.", "Every method here puts undoped anatase, brookite and α-PbO₂-type TiO₂ below rutile, though all three are measured to lie above it.", "In four cases, finer k-meshes moved these energies by up to 1.5 meV per formula unit (6% of that difference), and HSE06's by up to 4 meV (1% of that one).", "A doped cell is one arrangement, and not an average over them. So the arrangement, and the cell's shape, can decide the sign of a change, and of a trend with the share.", "The learned potential slightly favours polar forms. Of the first 135 cells that were searched again from another seed, two ended lower, by 1 and 4 meV per formula unit. "], "doubts": ["Some of these results are doubtful; see the notes after them."], "the anatase phase's energy over the rutile one's, in meV per formula unit": {"r²SCAN+rVV10": -116.9, "PBEsol": -120.2, "LDA": -98.6, "HSE06": -136.1, "methods_agree_on_the_sign": "yes"}, "the α-PbO₂-type phase's energy over the rutile one's, in meV per formula unit": {"r²SCAN+rVV10": -256.3, "PBEsol": -210.6, "LDA": -251.2, "HSE06": -163.4, "methods_agree_on_the_sign": "yes"}, "changes": {"from": "rutile TiO₂, stress-free", "the anatase phase's energy over the rutile one's, in meV per formula unit": {"r²SCAN+rVV10": -112.6, "PBEsol": -57.4, "LDA": -64.0, "HSE06": -44.8, "methods_agree_on_the_sign": "yes"}, "the α-PbO₂-type phase's energy over the rutile one's, in meV per formula unit": {"r²SCAN+rVV10": -229.7, "PBEsol": -188.2, "LDA": -222.7, "HSE06": -157.2, "methods_agree_on_the_sign": "yes"}}, "each_phase_in_r²SCAN+rVV10": {"rutile": {"space_group": "P1", "a_b_c_A": [4.973, 5.022, 3.272], "volume_per_formula_unit_A3": 39.5, "mean_bond_A_and_coordination": {"La": [2.484, 6.8], "Ti": [1.877, 4.6], "W": [1.901, 5.6]}, "framework's_bonds": {"ideal": 48, "lost": 4, "new": 4}, "largest_shift_from_an_ideal_site_A": 1.1, "HSE06_gap_eV": 4.29}, "anatase": {"space_group": "P1", "a_b_c_A": [3.796, 3.929, 10.83], "volume_per_formula_unit_A3": 39.65, "mean_bond_A_and_coordination": {"Ti": [1.923, 5.2], "La": [2.426, 6.5], "W": [1.848, 4.9]}, "framework's_bonds": {"ideal": 48, "lost": 2, "new": 2}, "largest_shift_from_an_ideal_site_A": 1.34, "HSE06_gap_eV": 4.0}, "α-PbO₂-type": {"space_group": "C2", "a_b_c_A": [4.718, 5.733, 5.209], "volume_per_formula_unit_A3": 35.15, "mean_bond_A_and_coordination": {"Ti": [1.93, 5.1], "W": [1.906, 5.7], "La": [2.462, 7.6]}, "framework's_bonds": {"ideal": 48, "lost": 0, "new": 4}, "largest_shift_from_an_ideal_site_A": 0.67, "HSE06_gap_eV": 4.11}}, "notes_on_the_results": {"doubts": ["The rutile cell ends in another form in the LDA than in r²SCAN+rVV10 and PBEsol, so their values are for different structures, in which some distances differ by about 1.2 Å or more, even at one volume.", "The rutile cell is partly rebuilt, since in r²SCAN+rVV10 and PBEsol its framework has 4 bonds that the ideal phase lacks.", "The rutile cell is partly rebuilt, since in the LDA its framework has 7 bonds that the ideal phase lacks.", "The rutile cell is at the edge of what counts as that phase, since in the LDA its bonds or its shape have changed by more than the search itself allowed.", "The functionals end in different forms of the rutile cell, whose framework's bonds number 48 in r²SCAN+rVV10, 48 in PBEsol and 52 in the LDA.", "The anatase cell ends in another form in r²SCAN+rVV10 than in PBEsol and the LDA, so their values are for different structures, in which some distances differ by about 2.0 Å or more, even at one volume.", "From some starts the learned potential relaxed the anatase cell into another structure, which it put about 43 meV per formula unit lower, so that cell is probably only metastable.", "The anatase cell is partly rebuilt, since in r²SCAN+rVV10, PBEsol and the LDA its framework has 2 bonds that the ideal phase lacks.", "The α-PbO₂-type cell is partly rebuilt, since its framework has 4 bonds that the ideal phase lacks."]}, "run_times": ["a search with the learned potential PET-MAD, 3 runs (24 atoms): 91 to 121 s each on 16 vCPUs (Intel Xeon).", "a search with the learned potential PET-MAD, 3 runs (24 atoms): 238 to 274 s each on 32 vCPUs (AMD EPYC).", "PBEsol relaxation in VASP, 15 runs (24 atoms): 66 to 1,012 s each on 16 vCPUs (AMD EPYC, Intel Xeon).", "PBEsol forces on displaced atoms in VASP, 36 runs (24 atoms): 841 to 2,248 s each on 16 vCPUs (AMD EPYC, Intel Xeon).", "r²SCAN+rVV10 relaxation in VASP, 8 runs (24 atoms): 372 to 2,015 s each on 16 vCPUs (AMD EPYC, Intel Xeon).", "PBEsol permittivity and Born charges by perturbation theory in VASP, 6 runs (24 atoms): 995 to 3,775 s each on 16 vCPUs (AMD EPYC, Intel Xeon).", "r²SCAN+rVV10 forces on displaced atoms in VASP, 24 runs (24 atoms): 523 to 2,520 s each on 16 vCPUs (AMD EPYC, Intel Xeon).", "LDA relaxation in VASP, 8 runs (24 atoms): 96 to 1,099 s each on 16 vCPUs (AMD EPYC, Intel Xeon).", "LDA forces on displaced atoms in VASP, 17 runs (24 atoms): 183 to 1,448 s each on 16 vCPUs (AMD EPYC, Intel Xeon).", "r²SCAN+rVV10 relaxation under constant forces in VASP, 4 runs (24 atoms): 827 to 2,597 s each on 16 vCPUs (AMD EPYC).", "r²SCAN+rVV10 levels on a fine mesh in VASP (24 atoms): 981 s on 16 vCPUs (AMD EPYC).", "PBEsol relaxation under constant forces in VASP, 4 runs (24 atoms): 256 to 478 s each on 16 vCPUs (AMD EPYC, Intel Xeon).", "PBEsol levels on a fine mesh in VASP, 5 runs (24 atoms): 282 to 992 s each on 16 vCPUs (AMD EPYC, Intel Xeon).", "LDA permittivity and Born charges by perturbation theory in VASP, 2 runs (24 atoms): 635 to 1,104 s each on 16 vCPUs (AMD EPYC).", "LDA relaxation under constant forces in VASP, 4 runs (24 atoms): 167 to 420 s each on 16 vCPUs (AMD EPYC, Intel Xeon).", "LDA levels on a fine mesh in VASP (24 atoms): 439 s on 16 vCPUs (AMD EPYC).", "HSE06 single point in VASP, 4 runs (24 atoms): 875 to 1,452 s each on 32 vCPUs (AMD EPYC, Intel Xeon).", "dielectric-dependent hybrid single point in VASP (24 atoms): 863 s on 32 vCPUs (AMD EPYC).", "a relaxation with the learned potential PET-MAD (24 atoms): 73 s on 8 vCPUs (Intel Xeon)."]}